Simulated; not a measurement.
{"formula": "LaZrGe", "space_group": "P4/nmm", "property": "relaxed structure and formation energy", "method": {"name": "r²SCAN", "program": "dft", "known_error": "On alloys and other crystals with few anions or none in our tests, it missed measured formation enthalpies by 0.05 eV per atom and volumes by 1.5% on average. Its competing phases and elements may have used any of our builds. Put on one zero, their energies agreed within 0.13 meV per atom in nine of ten, but about one magnetic run in fifty ended in another state."}, "notes": ["A learned potential took the relaxation's first steps, and DFT finished it. No distortion of lower symmetry was looked for, except any that an order of spins or orbitals brings, so the crystal may be unstable against one.", "The hull is built from a list of measured and predicted phases of these elements, in the same method. Most of those were relaxed by a learned potential and then loosely by DFT, which in a few left the potential's cell as it was.", "In our tests the cohesive energies of 22 transition metals missed by 0.4 eV per atom on average, and a compound carries its elements' errors in proportion.", "The states at the Fermi level are averaged over about 0.1 eV.", "Our list of phases has no other structure of this formula, so none was compared.", "r²SCAN can give a metal moments that are too large, or that the real one lacks, and can choose the wrong order."], "caution": "Some of these results are doubtful; see the notes after them.", "values": {"formation_energy_eV_per_atom": -0.746, "energy_above_hull_meV_per_atom": 41, "cohesive_energy_eV_per_atom": 5.25, "band_gap_eV": 0.0, "states_at_fermi_level_per_eV_per_atom": 0.7, "unenhanced_sommerfeld_coefficient_mJ_per_K2_per_mol_of_atoms": 1.64, "density_g_per_cm3": 6.45, "volume_Å3_per_atom": 25.97, "magnetic_order": "antiferromagnetic", "kind_of_order_is_decided_in_this_method": false, "net_moment_μB_per_formula_unit": 0.0, "dimensions_of_bonding": 3, "is_polar": false, "nearest_neighbours_Å": {"Zr–Ge": 2.91, "La–Ge": 3.21}, "neighbours": {"La": "5 Ge (4 at 3.21 and 1 at 3.47 Å), 4 Zr at 3.65 Å and 4 La at 3.93 Å", "Zr": "4 Ge at 2.91 Å, 4 Zr at 3.05 Å and 4 La at 3.65 Å", "Ge": "4 Zr at 2.91 Å and 5 La (4 at 3.21 and 1 at 3.47 Å)"}, "lowest_mixture_of_other_formulas": [{"formula": "Zr2Ge", "space_group": "I4/mcm", "share_of_atoms": 0.5, "formation_energy_eV_per_atom": -0.806, "structure_is_by_analogy": true}, {"formula": "La7Ge3", "space_group": "P6_3mc", "share_of_atoms": 0.37, "formation_energy_eV_per_atom": -0.696, "structure_is_from": "Alexandria"}, {"formula": "La4Ge3", "space_group": "I-43d", "share_of_atoms": 0.13, "formation_energy_eV_per_atom": -0.974, "structure_is_by_analogy": true}], "energy_above_that_mixture_meV_per_atom": 41}, "structure": {"origin_choice": 2, "cell": {"a": 4.315, "c": 8.367}, "sites": [["La", "2c", 0.25, 0.25, 0.3523], ["Zr", "2a", 0.75, 0.25, 0], ["Ge", "2c", 0.25, 0.25, 0.7674]], "relaxed_in": "r²SCAN", "before_relaxation": {"source": "a calculated one from the Alexandria database", "space_group": "P4/nmm", "origin_choice": 2, "cell": {"a": 4.308, "c": 8.313}, "sites": [["La", "2c", 0.25, 0.25, 0.3514], ["Zr", "2a", 0.75, 0.25, 0], ["Ge", "2c", 0.25, 0.25, 0.7623]]}}, "notes_on_the_results": {"notes": ["The formation energy is relative to double hcp La, ω-Zr (lower in r²SCAN than its usual form) and diamond Ge.", "The relaxed crystal is itself among the listed phases, one built by analogy with a form of LaTiGe.", "The magnetic order is undecided, since the lowest states are too close to rank with confidence."]}, "run_times": {"relaxation_and_ground_state": ["The learned potential PET-MAD, first guess at the structure, which DFT may not use (6 atoms): 10 s on 4 vCPUs (AMD EPYC).", "r²SCAN single point, 13 runs: from 8 s (6 atoms, 192 k-points, light settings) to 45 s (6 atoms, 192 k-points, spin-polarised, light settings) on 4 vCPUs (Intel Xeon), summing to 5.4 min.", "r²SCAN single point, 7 runs (12 atoms, spin-polarised): from 9 s (96 k-points, light settings) to 27 s (128 k-points, light settings) on 16 vCPUs (Intel Xeon), summing to 1.9 min.", "r²SCAN relaxation, 3 runs (spin-polarised, 5 steps): from 11 s (6 atoms, 216 k-points) to 40 s (12 atoms, 256 k-points) on 16 vCPUs (Intel Xeon), summing to 66 s.", "r²SCAN single point with band energies (12 atoms, 256 k-points, bands at 100 k-points, spin-polarised): 92 s on 16 vCPUs (Intel Xeon).", "Together these used 94 vCPU-minutes."]}}